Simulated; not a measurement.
{"title": "ClF₃ breaking its Cl–F bond, on bare RuAl(110)", "sort": "an etchant's dissociation", "process": "chemical etching, by neutral molecules or atoms in a vacuum, with no ions, light or solvent", "equation": "the surface + ClF₃(g) → Cl (on 1 Al and 2 Ru) + F (on 1 Al and 2 Ru) + F (on 1 Ru) + F (on 2 Al)", "notation": "A star marks an atom that is bound to the rest of the solid, a dot a dangling bond, and (g) one molecule or atom in the gas.", "surface": "bare RuAl(110).", "molecules": ["ClF₃, chlorine trifluoride"], "series": [{"series": "A molecule breaks one of its bonds on a bare surface (the surface: bare RuAl(110))", "what_changes": "the etchant", "here": "ClF₃"}, {"series": "A molecule breaks one of its bonds on a bare surface (the etchant: ClF₃)", "what_changes": "the surface and its site", "here": "bare RuAl(110)"}], "method": {"slab": "The slab was cut from the bulk crystal, with 4 atomic layers. The lowest 2 are held at the bulk's places. For this record DFT relaxed all but the 32 held atoms of the slab's 64 (Al₃₂Ru₃₂), in a periodic cell of 11.91 by 10.31 Å at 125° (1.00 nm²) that is 25 Å high.", "dft": "Plane-wave PAW DFT, with a cutoff of 570 eV (around which the plane waves fade out), a 3×3 mesh of k-points centred on Γ, Gaussian smearing of 0.2 eV and a dipole correction. Each gas is one molecule in a box, at the same cutoff. Structures were converged on r²SCAN+rVV10's own forces, to 0.03 eV/Å unless a doubt says otherwise, by our optimiser, in which a learned potential only chooses the next point. Each energy is then a single point with a search for lower electronic states, magnetic ones included. The values in rev-vdW-DF2 and RPBE are such single points on r²SCAN+rVV10's structures, and not those methods' own minima or saddles. RPBE has no dispersion term, so can put a state that dispersion binds, as it does a large adsorbed molecule, far too high.", "search": "Paths were searched with the potential PET-MAD (PET-MAD-S 1.6, learned from r²SCAN without spin), with D3(BJ) added. From 12 choices of reacting atoms it relaxed 80 poses with the bonds half made, tried to climb from 2 of them to saddles, and drove the bonds from 10 other starts, and found 10 paths, repeats included. The choices were of these sorts: with only F drawn to Ru; with only F drawn to Al; with F drawn to Ru and Cl to Ru; with F drawn to Ru and Cl to Al; with F drawn to Al and Cl to Ru; with F drawn to Al and Cl to Al. One of the lowest paths was then tried in DFT. A lower path, or another reaction altogether, may exist. Any barrier between the gas and the path's start wasn't searched for in DFT. Beside those counts, a second search from 20 new starts, with another learned potential, offered DFT no further path. The lowest product was sought from poses of the whole gas, and then by 1124 relaxations in another learned potential, with the fragments set down at random sites or as in like cases' products. DFT relaxed 9 of the forms that those searches gave. The times that are listed leave out those searches' runs on the potentials.", "zero_point_terms": "They are harmonic, from the vibrations of 5 atoms at and around the reacting bonds, with all the others held.", "warnings": "The optimiser's points go through the program's interface for dynamics, which can warn of a trajectory's energy whenever the search jumps to an unrelated structure. A real change of electronic state at a given structure shows against its single point, and is then listed as a doubt."}, "known_errors": ["This sort of step hasn't been checked against measurements. Where 17 saddles from the same search were set against experiments, mostly for small molecules on silicon and metals, r²SCAN+rVV10's energy from the gas was off by 0.38 eV on average (70% of their mean size), and too low in 16. In a related check of 14 measured bonds of H, O, Cl and I atoms to metals, r²SCAN+rVV10 overbound by a mean 12% (28% in the four with a halogen), where RPBE erred by 5%.", "In a random 44 steps with a whole barrier, a harder search from another seed moved that by a mean 0.04 eV (3%), and lowered no highest saddle by over 0.05 eV, but in two it found only a barrier 0.3 or 0.5 eV (5 or 48%) higher. Of eight with a partial or stray path, it lowered one by 1.05 eV (75% of those barriers' mean). Of 11 with no barrier, it gave a saddle in one. ", "Energies are electronic ones, extrapolated to no smearing, with no zero-point, thermal or entropy terms and no spin–orbit coupling. They hold for this slab and coverage, and the slab's size wasn't varied for this case."], "doubts": ["Some of these results are doubtful; see the notes after them."], "reacting_bonds": {"mechanism_searched": "One Cl–F bond parts. The halves were drawn towards open atoms of the surface, but are free to end anywhere, or to part further.", "site_and_mechanism": "with only F drawn to Al", "bonds_to_break": ["F67–Cl65"], "pairs_that_the_search_drew_together": ["Al57–F67"]}, "outcome": "No barrier was found along this path. DFT followed it downhill to the reacted state. It starts 0.29 eV below the reactants apart, with the gas's nearest atom 3.3 Å from one of the surface's. The lowest product found with the same fragments as the path's end is Cl (on 1 Al and 2 Ru) + F (on 1 Al and 1 Ru) + F (on 2 Al and 1 Ru) + F (on 2 Al). A separate search gave no usable product with just one of the gas's bonds parted.", "values": [{"quantity": "barrier from the path's start to its end", "definition": "No saddle was found, in r²SCAN+rVV10. The other methods didn't test that.", "eV": {"r²SCAN+rVV10": 0.0}}, {"quantity": "reaction energy", "definition": "The energy of the path's end less that of the reactants apart. It's negative where the step releases energy. The product is the minimum in which this path ends, and may not be the lowest.", "eV": {"r²SCAN+rVV10": -10.35, "rev-vdW-DF2": -9.36, "RPBE": -8.21}, "agreement": "The slab's 2 methods with dispersion agree on the sign, and span 0.99 eV, or 10% of r²SCAN+rVV10's value. RPBE, without dispersion, has the same sign as r²SCAN+rVV10.", "zero_point_term_to_add_eV": {"r²SCAN+rVV10": -0.02}}, {"quantity": "reaction energy to the lowest product found", "definition": "The energy of splitting into the same fragments, to the lowest product of a separate search over sites and conformers, which a learned potential proposed and DFT relaxed. No path to that product was calculated. This case's series take this value. In it Cl65 is bonded to Al57, Ru54 and Ru52; F66 is bonded to Al62, Al60 and Ru54; F67 is bonded to Al61 and Al59; F68 is bonded to Al59 and Ru51.", "eV": {"r²SCAN+rVV10": -11.67, "rev-vdW-DF2": -10.57, "RPBE": -9.17}, "agreement": "The slab's 2 methods with dispersion agree on the sign, and span 1.10 eV, or 9% of r²SCAN+rVV10's value. RPBE, without dispersion, has the same sign as r²SCAN+rVV10."}], "notes": ["In rev-vdW-DF2 the atoms' moments differ much from r²SCAN+rVV10's in the surface before the step and the path's end.", "In RPBE the atoms' moments differ much from r²SCAN+rVV10's in the surface before the step and the path's end."], "states": {"about": "All of these are r²SCAN+rVV10's, unless a key names another method. An atom's number is its place in the cell, and a bonded neighbour is any atom within about 1.3 times the sum of the covalent radii, which at a saddle can be a mere contact. Energies count from the surface before the step, with any arriving gas far away. Atoms' moments are Hirshfeld's. Where a molecule has no bound empty level, its LUMO is a state of its box. The dipole is the whole cell's, and is positive where its positive end is on top.", "in_order": [{"state": "the surface before the step", "is": "a minimum", "bonded_neighbours_Å": {"Al57": "Ru38 2.57, Ru36 2.57, Ru54 2.58, Ru52 2.58, Ru51 2.58, Ru49 2.58, Al44 2.96, Al41 2.97, Al59 2.98, Al63 2.98"}, "bader_charges_e": {"Al57": 1.72}, "moments_muB": {"cell": 0.06, "Al57": 0.01}, "work_function_eV": 4.83, "cell's_moment_by_method_muB": {"r²SCAN+rVV10": 0.1, "rev-vdW-DF2": 0.0, "RPBE": 0.0}, "dipole_e_Å": 0.0}, {"state": "the arriving gas", "is": "a molecule of ClF₃", "lengths_Å": {"F67–Cl65": 1.61}, "bonded_neighbours_Å": {"Cl65": "F67 1.61, F66 1.71, F68 1.71", "F67": "Cl65 1.61"}, "bader_charges_e": {"Cl65": 1.31, "F67": -0.37}, "homo_lumo_gap_eV": {"r²SCAN+rVV10": 3.45}}, {"state": "the path's start", "is": "no minimum, but the point from which DFT's free relaxation began, as the potential's search placed it", "energy_eV": -0.29, "lengths_Å": {"F67–Cl65": 1.8, "Al57–F67": 3.3}}, {"state": "the path's end", "is": "a minimum", "energy_eV": -10.35, "lengths_Å": {"F67–Cl65": 2.89, "Al57–F67": 1.79}, "bonded_neighbours_Å": {"Al57": "F67 1.79, Ru54 2.50, Ru36 2.52, Ru38 2.52, Ru52 2.57, Ru49 2.71, Ru51 2.72, Cl65 2.63, Al44 2.88, Al63 2.94, Al59 2.99, Al41 3.00", "Cl65": "Ru54 2.41, Ru52 2.42, Al57 2.63", "F67": "Al57 1.79, Ru51 2.31, Ru49 2.33"}, "bader_charges_e": {"Al57": 2.21, "Cl65": -0.52, "F67": -0.83, "sum over the atoms from the gas": -2.88}, "moments_muB": {"cell": -0.05, "Al57": 0.0, "Cl65": -0.02, "F67": -0.04}, "work_function_eV": 5.44, "dipole_e_Å": -0.33, "other_bonds_since_the_reactants": "Ru49–F67, Ru50–F68, Ru51–F67, Ru52–Cl65, Ru54–Cl65, Al57–Cl65, Al60–F66 and Al62–F66 formed, and Cl65–F66 and Cl65–F68 parted"}]}, "structures": {"about": "Positions in Å of the reacting groups and the atoms that hold them, with the vacuum along +z. The minima and saddles are r²SCAN+rVV10's. The slab is periodic in its plane, so two bonded atoms may be printed a cell apart.", "the path's start": "Ru49 2.98 4.21 12.30; Ru50 0.00 8.42 12.29; Ru51 5.95 4.21 12.30; Ru52 2.98 8.42 12.30; Ru54 5.95 8.42 12.30; Al57 4.46 6.31 12.32; Al60 4.47 10.53 12.29; Al62 7.44 10.52 12.29; Cl65 3.87 7.50 17.07; F66 4.87 8.75 16.36; F67 4.17 6.52 15.60; F68 2.90 6.20 17.67", "the path's end": "Ru49 2.93 4.13 12.30; Ru50 0.01 8.41 12.52; Ru51 5.98 4.12 12.29; Ru52 3.01 8.49 12.35; Ru54 5.95 8.37 12.42; Al57 4.45 6.37 12.25; Al60 4.48 10.62 12.27; Al62 7.45 10.51 12.28; Cl65 4.43 8.07 14.27; F66 6.00 10.63 13.57; F67 4.48 5.24 13.64; F68 -0.05 8.37 14.44"}, "notes_on_the_results": {"doubts": ["In r²SCAN+rVV10 this slab is slightly lower with weak magnetic moments, which may be an artefact of the functional.", "By the path's end, Cl65–F66 and Cl65–F68 parted too. The search didn't ask for that, and the energies include it."]}, "run_times": ["search for the step's paths with the learned potential PET-MAD and D3(BJ) (68 atoms): 605 s on 16 vCPUs (AMD EPYC).", "starts for a second search with the learned potential PET-MAD and D3(BJ) (68 atoms): 144 s on 8 vCPUs (Intel Xeon).", "searches for saddles and their ends with a learned potential, and not DFT (68 atoms): 47 s on one shared H100.", "r²SCAN+rVV10 relaxation, with the learned potential PET-MAD choosing the steps, 10 runs (64 to 68 atoms): 144 to 4,997 s each on 16 vCPUs (AMD EPYC 9755, Intel Xeon 6975P-C).", "r²SCAN+rVV10 single point, with a search for lower electronic states, 12 runs (64 to 68 atoms): 922 to 3,415 s each on 16 vCPUs (AMD EPYC, AMD EPYC 9755, Intel Xeon, Intel Xeon 6975P-C).", "r²SCAN+rVV10 relaxation of a molecule in the DFT code, with the learned potential PET-MAD choosing the steps (4 atoms): 16 s on 8 vCPUs (AMD EPYC).", "r²SCAN+rVV10 single point of a molecule in the DFT code, with a search for lower electronic states (4 atoms): 16 s on 8 vCPUs (AMD EPYC).", "r²SCAN+rVV10 search for saddles and their ends in the DFT code, with the learned potential PET-MAD choosing the steps (68 atoms): 3,107 s on 16 vCPUs (AMD EPYC).", "rev-vdW-DF2 single point, with a search for lower electronic states, 3 runs (64 to 68 atoms): 298 to 1,018 s each on 16 vCPUs (Intel Xeon, Intel Xeon 6975P-C).", "RPBE single point, with a search for lower electronic states, 3 runs (64 to 68 atoms): 304 to 1,086 s each on 16 vCPUs (Intel Xeon, Intel Xeon 6975P-C).", "rev-vdW-DF2 single point of a molecule in the DFT code, with a search for lower electronic states (4 atoms): 15 s on 8 vCPUs (AMD EPYC).", "RPBE single point of a molecule in the DFT code, with a search for lower electronic states (4 atoms): 6 s on 8 vCPUs (AMD EPYC).", "r²SCAN+rVV10 force constants by finite differences in the DFT code, 2 runs (64 to 68 atoms): 115 to 2,708 s each on 16 vCPUs (AMD EPYC, Intel Xeon).", "r²SCAN+rVV10 force constants by finite differences in the DFT code (4 atoms): 137 s on 8 vCPUs (Intel Xeon)."]}